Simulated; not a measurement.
{"formula": "Na2SnGeBr6", "space_group": "R3", "property": "spin–orbit splittings at the band edges", "method": {"name": "r²SCAN with spin–orbit coupling", "program": "dft", "known_error": "In our tests on 11 semiconductors with no atom heavier than tellurium, r²SCAN's split-off energies were typically 5% under the measured ones (in Carrier and Wei, arXiv:cond-mat/0403409), while its gaps are usually too narrow, and its spin splittings have had only one test against measurement (Sakano et al., arXiv:1205.3005)."}, "notes": ["The bands, and so the gap, were made self-consistent with spin–orbit coupling, with no atom moved.", "Coordinates of k are in the reciprocal axes of the conventional cell.", "The remaining notes are on the crystal's structure and ground state.", "The gap of a halide in r²SCAN+rVV10 is typically 25 to 35% too narrow, by our tests.", "With spin–orbit coupling a gap in r²SCAN+rVV10 is usually too narrow, so it needn't be nearer the real one than the gap without."], "structure": {"cell": {"a": 7.408, "c": 20.181}, "sites": [["Na", "3a", 0, 0, 0], ["Na", "3a", 0, 0, 0.4902], ["Sn", "3a", 0, 0, 0.1803], ["Ge", "3a", 0, 0, 0.6704], ["Br", "9b", -0.0019, 0.2995, 0.0977], ["Br", "9b", 0.0263, 0.7265, 0.5972]], "relaxed_in": "r²SCAN+rVV10", "starting_structure": "a calculated one from the Alexandria database"}, "values": {"r²SCAN_gap_without_the_coupling_eV": 2.73, "r²SCAN_gap_with_the_coupling_eV": 2.6, "valence_top_at": "near k = (0.02, 0, 0.02)", "conduction_bottom_at": "near k = (0, 0.04, 0.08)", "valence_spin_splitting_meV": 12, "valence_spin_splitting_coefficient_α_eV_Å": 0.28, "conduction_spin_splitting_meV": 41, "conduction_spin_splitting_coefficient_α_eV_Å": 0.5}, "ground_state": {"method": "r²SCAN+rVV10", "program": "dft", "energy_above_hull_meV_per_atom": 30, "magnetic_order": "none"}, "notes_on_the_results": {"notes": ["Without the coupling, neither edge is a threefold level that lies clear of the other bands, so no split-off energy is given.", "Spins at the valence edge: the band's two branches lie 12 meV apart. The edge lies 0.021 Å⁻¹ from Γ, where time reversal makes them meet, and 2.8 meV higher than the band there. Near Γ they part by 2αk, with a linear coefficient α of 0.28 eV Å across [0 0 1] and next to nothing along it. The spins circle round the point at right angles to k, in Rashba's pattern. Their component along any one axis makes up at most 50% of their squared length, with each direction of k weighted by its splitting squared. Rashba's pattern makes up 96% of the spins' squared length, with the same weights.", "Spins at the conduction edge: the band's two branches lie 41 meV apart. The edge lies 0.048 Å⁻¹ from Γ, where time reversal makes them meet, and 9.4 meV lower than the band there. Near Γ they part by 2αk, with a linear coefficient α of 0.50 eV Å along [0 0 1] and 0.42 across it. The spins keep mostly to one axis, along [0 0 1]. Their component along it makes up 100% of their squared length, with each direction of k weighted by its splitting squared. But the spin–orbit field that splits the branches keeps less to one axis than the spins do, since they follow it more fully along some axes than along others. The field's share, which is the largest α² over the sum of α² along α's three principal axes, is 42%, and counts as the overall share. Rashba's pattern makes up 0% of the spins' squared length, with the same weights."]}, "run_times": {"this_property": ["r²SCAN single point, 2 runs (10 atoms): 9 s (3×3×3 k-mesh) and 22 s (5×5×5 k-mesh) on 4 vCPUs (Intel Xeon).", "r²SCAN single point with band energies, 6 runs (10 atoms, 3×3×3 k-mesh): from 7 s (bands at 15 k-points) to 19 s (bands at 51 k-points) on 4 vCPUs, summing to 66 s.", "r²SCAN+SOC single point with band energies (10 atoms, 3×3×3 k-mesh, with a search for the band edges over many further k-points): 32 s on 16 vCPUs (Intel Xeon).", "Together these used 15 vCPU-minutes."]}}